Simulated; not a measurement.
{"formula": "Cs2VOF4·H2O", "space_group": "C2/c", "property": "effective masses", "method": {"name": "r²SCAN+U without spin–orbit coupling or phonons, as the bare bands' conductivity masses, averaged over each edge's carriers at 300 K", "program": "The DFT code and BoltzTraP2 26.3.1"}, "notes": ["A carrier's mass is the harmonic mean over directions.", "The distance to the next band is the least at one k-point, among the states within 0.1 eV of the edge.", "A density-of-states mass is that of one band with both spins which would hold as many carriers.", "The moments are held in their order, which a real crystal may have lost at 300 K. Another order, even of nearly the same energy, can halve or double a heavy mass.", "Values are capped at 50 mₑ. A heavier mass is only rough, and the interpolation's noise can make it far too light.", "These masses can depend strongly on the U, and with the same U two codes differed by a quarter in one of our tests. Real carriers in such a crystal may hop as small polarons, which are left out.", "Coordinates of k are in the reciprocal axes of the conventional cell.", "The remaining notes are on the crystal's structure and ground state.", "In our tests on five chlorides and bromides, the gap in r²SCAN with a U was up to 1.5 eV too narrow. We have tested no fluoride, whose gap may be several eV too narrow.", "r²SCAN+U can choose the wrong magnetic order, or give one to a crystal that really has none.", "A U can give moments to a compound with one d electron that really has none, as it does the metal SrVO₃, and VO₂, whose ions really pair."], "caution": "Some of these results are doubtful; see the notes after them.", "structure": {"cell": {"a": 6.448, "b": 15.465, "c": 6.972, "beta": 92.77}, "sites": [["Cs", "4e", 0, 0.0499, 0.25], ["Cs", "4e", 0, 0.7527, 0.25], ["V", "4e", 0, 0.3695, 0.25], ["O", "4e", 0, 0.2646, 0.25], ["O", "4e", 0, 0.5157, 0.25], ["H", "8f", 0.0448, 0.4483, 0.8595], ["F", "8f", 0.1733, 0.3881, 0.0325], ["F", "8f", 0.2621, 0.1087, 0.5817]], "relaxed_in": "r²SCAN+U (U = 1 eV on V)", "starting_structure": "a calculated one from the Materials Project"}, "values": {"electron_mass_mₑ": 9.8, "electron_masses_by_direction_mₑ": {"at 8° from [10−1]": 4.7, "at 13° from [101]": 11, "along b": "over 50"}, "electron_density_of_states_mass_mₑ": 6.4, "effective_density_of_conduction_states_at_300_K_per_cm3": 4e+20, "conduction_bottom_at": "zone-boundary point k = (0.5, 0.5, −0.5)", "distance_to_the_next_conduction_band_of_its_spin_eV": 0.01, "distance_to_the_conduction_bottom_of_the_other_spin_eV": 0.76, "hole_mass_mₑ": "over 50", "hole_masses_by_direction_mₑ": {"along a": 36, "normal to the ab plane": "over 50", "along b": "over 50"}, "hole_density_of_states_mass_mₑ": 23, "effective_density_of_valence_states_at_300_K_per_cm3": 2.7e+21, "valence_top_at": "zone-boundary point k = (0.5, 0.5, −0.5)", "distance_to_the_next_valence_band_of_its_spin_eV": 0.0, "distance_to_the_valence_top_of_the_other_spin_eV": 2.51}, "ground_state": {"method": "r²SCAN+U", "program": "dft", "energy_above_hull_meV_per_atom": 1, "magnetic_order": "ferromagnetic", "kind_of_order_is_decided_in_this_method": false}, "notes_on_the_results": {"notes": ["Electrons, whose edge lies at the zone-boundary point k = (0.5, 0.5, −0.5): 4.72 mₑ at 8° from [10−1], 10.8 at 13° from [101] and 1300 along b, with a harmonic mean of 9.84. Their density-of-states mass, that of one band with both spins which would hold as many carriers as all their valleys do, is 6.38 mₑ. At the edge's own wavevector, the next band of its spin lies 0.09 eV higher. Among the states within 0.1 eV of the edge, that vertical distance falls to about 0.01 eV. The other spin's edge lies about 0.76 eV higher.", "Holes, whose edge lies at the zone-boundary point k = (0.5, 0.5, −0.5): 35.8 mₑ along a, 180 normal to the ab plane and 1400 along b, with a harmonic mean of 88. Their density-of-states mass, that of one band with both spins which would hold as many carriers as all their valleys do, is 22.9 mₑ. Two bands of one spin meet at the edge, to within 5 meV. The other spin's edge lies about 2.51 eV lower.", "The gap of these bands, 2.36 eV, is well under HSE06's, 4.18, but HSE06 can overstate the gaps of such compounds, so either may be the nearer.", "The remaining notes are on the crystal's structure and ground state.", "The magnetic order is undecided, since the lowest states are too close to rank with confidence.", "The gap depends on the order: in r²SCAN+U and on the same k-points, another state, with opposed spins and no net moment, has a gap that is 0.07 eV wider."], "on_the_method": {"known_error": "We have no test on magnets or on bands as narrow as its electrons' and holes', whose masses depend strongly on the functional and the U, and whose real carriers often hop as small polarons."}}, "run_times": {"this_property": ["r²SCAN+U single point with band energies, 5 runs (22 atoms, 108 k-points, spin-polarised): from 20 s (bands at 1 k-point) to 2.7 min (bands at 320 k-points) on 16 vCPUs, summing to 5.6 min.", "BoltzTraP2, band interpolation and Boltzmann transport (22 atoms, 6 bands, 269 irreducible k-points): 4 s on 4 vCPUs (AMD EPYC).", "Together these used 90 vCPU-minutes."]}}